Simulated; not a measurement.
{"formula": "Sr2Ni3PtSb4", "space_group": "P-4m2", "property": "electric field gradients and quadrupole couplings", "method": {"name": "r²SCAN", "program": "dft", "known_error": "In our tests on 74 crystals, 83 quadrupole couplings of various elements lay typically 10% from the measured ones, and within 25% four times in five, though small ones can be far off."}, "notes": ["Spin–orbit coupling is left out, which can move the gradients at and beside Pt and Sb. In our tests it moved some heavy elements' by next to nothing, and Bi's in Bi₂Se₃ by over half."], "caution": "Some of these results are doubtful; see the notes after them.", "values": {"sites": null}, "structure": {"cell": {"a": 4.549, "c": 10.277}, "sites": [["Sr", "2g", 0, 0.5, 0.244], ["Ni", "1a", 0, 0, 0], ["Ni", "2g", 0, 0.5, 0.6183], ["Pt", "1b", 0.5, 0.5, 0], ["Sb", "1c", 0.5, 0.5, 0.5], ["Sb", "1d", 0, 0, 0.5], ["Sb", "2g", 0, 0.5, 0.8665]], "relaxed_in": "r²SCAN", "starting_structure": "a calculated one from the Alexandria database"}, "ground_state": {"method": "r²SCAN", "program": "dft", "energy_above_hull_meV_per_atom": 27, "magnetic_order": "none"}, "notes_on_the_results": {"notes": ["The gradients are for atoms at rest. Vzz is the tensor's principal value of largest size, in 10²¹ V/m², and η its asymmetry. A site's number counts its element's sites in the structure's order. None is given as a value, since a gradient at Pt didn't settle.", "The gradient at Pt didn't settle, since its Vzz of about +0.54 changes by 0.14 on a coarser mesh of k-points.", "Vzz at other sites: Sr −0.56, Ni1 −0.05, Ni2 −1.62, Sb1 −21.1, Sb2 −21.6, Sb3 +4.09.", "At another element's site that isn't called unsure, a coarser mesh of k-points may change the gradient by up to a quarter, or by 0.04 × 10²¹ V/m² where it is small."]}, "run_times": {"this_property": ["r²SCAN single point with electric field gradients, 2 runs (10 atoms, 800 eV cutoff): 64 s (968 k-points) and 1.7 min (1,960 k-points) on 16 vCPUs (AMD EPYC)."]}}